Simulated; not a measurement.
{"step": "OH* → H* + O*", "face": "Cu(111)", "about": "Part of a network of reactions for the thermal atomic layer deposition of Cu on itself. The slab was cut from the crystal at rev-vdW-DF2's lattice (a = 3.608 Å), and is 6.2 Å thick, with its lowest 50% of atoms held. In rev-vdW-DF2's tests of this slab with Cl, CO and an adatom, a finer k-mesh than the energies' moved an energy of adsorption by up to 0.02 eV (1.4%), a wider cell (where the site was the same) by 0.03 eV (2.2%), and more held layers by 0.04 eV (3.0%), where the percentages are of those energies' mean size.", "method": "Plane-wave PAW DFT in our DFT code. rev-vdW-DF2 made the structures and vibrations, from starts that learned potentials proposed, and r²SCAN+rVV10, optB88-vdW and RPBE are single points on those structures. optB88-vdW is close kin to rev-vdW-DF2, so their agreement shows little, and RPBE has no dispersion, so it binds large fragments too weakly. A star marks what is adsorbed. Each fragment is alone in its cell on a clean face, where a film that grows is crowded and rough. Energies are electronic, with no zero-point energy unless they say so. The slab is Cu64, with its lowest 32 atoms held, in a cell of 0.90 nm² by 22.5 Å, with a dipole correction. Its k-mesh is 2×2 shifted for structures and 4×4 shifted for energies, which are extrapolated from a Gaussian smearing of 0.2 eV. Each energy had a search for lower electronic states. rev-vdW-DF2's also tested for a magnet, and the other methods have spin only where it found one. Wavenumbers are with the slab held still, so by the reduced mass the stretch of a bond to one of its atoms is too low, by up to about half where that atom is much the lighter. Reactants and products are each at their lowest found, and apart, from runs that aren't among those timed here. Atoms count as bonded within 1.22 times the sum of their covalent radii plus 0.1 Å, and hollows of different stacking aren't told apart.", "search": "The learned potential PET-MAD began 18 scans and 40 guesses with the bonds half made, and refined the lowest, which it also tried at 24 other places. Another learned potential climbed from 32 copies of the lowest tops. DFT tried 2 of the lowest paths, and a lower one may exist. Moves between sites and conformers are taken to be faster than the step. One calculator jumped between all these structures, which is the likely cause of any warning on its trajectory's energy.", "known_errors": ["Against 15 barriers of small molecules on Ru, Rh, Ir and NiAl, derived from measurements (three are those of functionals that match molecular beams, one of them RPBE), the mean absolute error was 0.41 eV (46% of the mean size) in rev-vdW-DF2, 0.50 (55%) in r²SCAN+rVV10, 0.35 (39%) in optB88-vdW and 0.16 (18%) in RPBE. On average rev-vdW-DF2 put the 7 from the gas 0.56 eV (77%) too low, the 5 splittings on the surface 0.29 eV (31%) too low and the 3 recombinations 0.28 eV (22%) too high. In rev-vdW-DF2, 29 differences between them of over 0.2 eV (0.87 on average) were 58% off, and 86% had the right sign. So rev-vdW-DF2 missed our pass mark (0.2 eV and 25%, with differences under 50% off and 85% right in sign). RPBE met it. Trends between faces are barely tested. No measured case had a halogen, a precursor or a large ligand, or was on Mo or a silicide.", "A random 162 steps were searched again on PET-MAD alone, about three times as hard and from another seed. In rev-vdW-DF2 its top was over 0.1 eV lower (about 14% of a typical barrier) in 24, and that much higher in 11. Only 10 of the lower ones were converged saddles that lead to the products, and those were at most 0.5 eV lower.", "As a test of the program alone, VASP made r²SCAN+rVV10 single points on the same structures for 1099 steps of smaller fragments without spin. Its barriers differed from our DFT code's by a mean 0.004 eV (0.6% of their mean size), and by at most 0.03."], "outcome": "The top is a saddle that was converged on DFT's forces, with a negative curvature along its mode. DFT relaxations from its two sides gave the structures before and after it. Those could stop at 0.05 eV/Å, so either may be a shelf and no true minimum.", "top_above_the_reactants_eV": {"rev-vdW-DF2": 1.64, "r²SCAN+rVV10": 1.73, "optB88-vdW": 1.68, "RPBE": 1.62, "range": "0.11 eV, 7% of their mean size (0.09 eV without RPBE)"}, "reaction_energy_eV": {"rev-vdW-DF2": 0.57, "r²SCAN+rVV10": 0.5, "optB88-vdW": 0.58, "RPBE": 0.58, "range": "0.08 eV, 14% of their mean size (0.08 eV without RPBE)", "signs": "agree"}, "rates": {"about": "By transition-state theory, at kT/h over the highest in free energy of the top and the two sides, with no tunnelling, diffusion or count of equivalent paths. Where two fragments meet, a constant is per site, and is to be multiplied by both coverages. The adsorbate's atoms vibrate harmonically on a rigid slab, with imaginary modes and those under 50 cm⁻¹ raised to that, which understates the entropy of what is loosely bound.", "°C": [200, 300, 400], "forward": {"rev-vdW-DF2_zero_point_change_to_the_top_eV": -0.19, "rev-vdW-DF2_prefactor_over_the_top_at_300_°C_per_s": "7.1e+12", "log10_rate_constant_per_s": {"rev-vdW-DF2": [-2.6, 0.2, 2.1], "r²SCAN+rVV10": [-3.5, -0.6, 1.4], "optB88-vdW": [-3.0, -0.2, 1.8], "RPBE": [-2.4, 0.3, 2.2], "range": [1.1, 0.9, 0.8], "range_without_RPBE": [0.9, 0.8, 0.7]}}, "backward": {"rev-vdW-DF2_zero_point_change_to_the_top_eV": -0.09, "rev-vdW-DF2_prefactor_over_the_top_at_300_°C_per_s": "2.1e+13", "log10_rate_constant_per_s": {"rev-vdW-DF2": [2.8, 4.7, 6.1], "r²SCAN+rVV10": [1.2, 3.4, 4.9], "optB88-vdW": [2.5, 4.5, 5.9], "RPBE": [3.1, 4.9, 6.3], "range": [1.9, 1.5, 1.4], "range_without_RPBE": [1.6, 1.3, 1.2]}}}, "in_rev-vdW-DF2": {"apart": {"OH*": "O to 3 Cu", "H*": "H to 3 Cu", "O*": "O to 3 Cu"}, "along_the_path": {"before": {"eV_against_the_top_on_the_structures_mesh": -1.64, "parting_O1–H2_Å": 0.97, "bonded": "O to 3 Cu"}, "top": {"eV_against_the_top_on_the_structures_mesh": 0.0, "parting_O1–H2_Å": 1.52, "bonded": "O to 3 Cu; H to 3 Cu"}, "after": {"eV_against_the_top_on_the_structures_mesh": -0.92, "parting_O1–H2_Å": 2.83, "bonded": "O to 3 Cu; H to 3 Cu"}}, "at_the_top": {"bonds_to_the_slab_Å": {"O1–Cu(s)": [1.92, 2.0, 2.0], "H2–Cu(s)": [1.75, 1.79, 1.82]}, "bader_charge_e": -0.86, "bader_charges_e": {"O1": -0.91, "H2": 0.04}, "work_function_eV": {"clean": 5.02, "with_it": 5.26}, "d_band_centre_of_the_bonded_atoms_when_clean_eV": -2.44, "largest_move_of_a_slab_atom_Å": 0.14, "wavenumbers_cm-1": "991i 233 316 442 485 876", "structure_Å": "O1 0.00 0.00 1.28; H2 -1.28 -0.76 0.97; Cu(s) 1.31 0.76 0.09; Cu(s) 0.02 -1.58 0.06; Cu(s) -1.37 0.82 0.07; Cu(s) -2.56 -1.48 0.03"}}, "run_times": ["a search for a fragment's poses with the learned potential PET-MAD (66 atoms): 96 s on 16 vCPUs (AMD EPYC).", "a search for a step's saddles with the learned potential PET-MAD (66 atoms): 608 s on 16 vCPUs (AMD EPYC).", "rev-vdW-DF2 search for a saddle and its ends in our DFT code, with the learned potential PET-MAD choosing the steps (66 atoms): 586 s on 16 vCPUs (Intel Xeon).", "rev-vdW-DF2 relaxation of a slab in our DFT code (64 atoms): 33 s on 16 vCPUs (AMD EPYC).", "rev-vdW-DF2 single point on a slab in our DFT code, with a search for lower electronic states, 3 runs (64 to 66 atoms): 61 to 499 s each on 16 vCPUs (AMD EPYC, Intel Xeon).", "r²SCAN+rVV10 single point on a slab in our DFT code, with a search for lower electronic states, 2 runs (64 to 66 atoms): 156 to 179 s each on 16 vCPUs (AMD EPYC).", "optB88-vdW single point on a slab in our DFT code, with a search for lower electronic states, 2 runs (64 to 66 atoms): 51 to 101 s each on 16 vCPUs (AMD EPYC).", "RPBE single point on a slab in our DFT code, with a search for lower electronic states, 2 runs (64 to 66 atoms): 42 to 45 s each on 16 vCPUs (AMD EPYC).", "searches for saddles and their ends with a learned potential, and not DFT (66 atoms): 8 s on one shared H100.", "rev-vdW-DF2 force constants of an adsorbate by finite differences in our DFT code (66 atoms): 127 s on 16 vCPUs (AMD EPYC)."]}